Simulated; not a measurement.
{"material": "amorphous Co₇₇P₂₃", "nominal_atomic_percent": {"Co": 77.0, "P": 23.0}, "how_its_cells_were_made": "The learned potential PET-OMat-S 1.0 cooled 4 melts of about 100 atoms (starting temperature 1600 to 1700 K) at 17 to 18 K/ps, with its pressure corrected to DFT's, to 45% of their starting temperature, and then to 300 K in a few ps. VASP, in r²SCAN at one k-point, with collinear spin from a ferromagnetic start, then relaxed each glass's atoms and volume at 0 K. So fast a quench leaves more disorder than a real glass has, and the composition may really crystallise or unmix.", "cell": "Number 2 of 4. One cell's values scatter about the glass's.", "atoms_in_the_cell": {"Co": 77, "P": 23}, "structure": {"method": "A learned potential's quench, relaxed in r²SCAN by VASP.", "cubic_cell_side_angstrom": 10.293, "positions_angstrom": {"Co": [[4.0, 9.5, 4.98], [8.06, 5.16, 3.88], [6.94, 3.83, 9.83], [2.68, 5.94, 2.8], [5.47, 4.89, 5.2], [6.45, 9.34, 3.77], [5.37, 1.24, 4.13], [7.97, 9.04, 5.8], [5.12, 1.8, 7.76], [9.38, 6.3, 5.92], [7.4, 1.42, 5.61], [10.09, 4.3, 5.09], [2.58, 5.86, 8.08], [5.75, 0.01, 6.34], [6.11, 6.79, 3.73], [5.19, 1.5, 0.0], [4.82, 6.53, 1.54], [0.2, 2.38, 0.57], [2.05, 1.44, 1.97], [8.27, 6.65, 10.08], [0.71, 7.33, 7.38], [1.64, 6.1, 5.55], [2.96, 8.19, 7.04], [4.35, 9.71, 8.82], [7.68, 4.04, 5.86], [8.29, 9.11, 9.98], [9.76, 8.18, 1.82], [2.09, 3.66, 5.76], [8.4, 5.05, 8.03], [4.83, 3.9, 1.26], [8.67, 7.77, 7.8], [2.99, 5.56, 0.35], [4.87, 6.63, 7.26], [9.93, 0.64, 9.18], [0.65, 5.96, 1.05], [2.93, 2.61, 0.02], [7.13, 6.51, 6.11], [0.53, 4.73, 7.31], [1.81, 9.98, 8.45], [3.3, 8.28, 2.96], [7.29, 7.68, 1.78], [8.33, 7.47, 3.97], [3.94, 6.86, 4.96], [1.14, 9.73, 0.58], [3.53, 3.27, 3.56], [1.02, 1.72, 6.88], [9.26, 0.3, 1.39], [6.44, 8.54, 7.67], [9.13, 4.37, 0.16], [5.75, 4.31, 7.57], [9.64, 0.6, 5.08], [5.93, 8.02, 10.05], [6.76, 10.19, 1.26], [0.19, 6.33, 3.57], [1.94, 3.89, 1.64], [0.92, 9.8, 3.17], [10.02, 9.69, 7.06], [3.54, 1.77, 5.71], [7.91, 0.28, 7.73], [9.64, 2.95, 8.58], [1.28, 4.26, 9.6], [7.92, 1.57, 9.94], [5.2, 5.62, 9.68], [7.5, 2.64, 7.78], [1.69, 10.13, 5.64], [1.3, 1.95, 4.35], [4.34, 0.19, 2.07], [3.5, 8.57, 0.59], [9.97, 4.12, 2.46], [6.35, 3.39, 3.47], [0.01, 8.35, 5.12], [6.91, 5.17, 1.65], [1.66, 7.51, 9.62], [8.01, 2.81, 1.63], [8.77, 2.79, 4.05], [7.69, 1.01, 3.21], [2.98, 3.35, 7.87]], "P": [[8.92, 9.48, 3.42], [1.67, 7.82, 1.63], [8.9, 6.1, 1.94], [4.68, 3.43, 9.32], [5.61, 2.75, 5.81], [10.25, 8.77, 9.14], [5.84, 1.84, 2.02], [9.34, 2.53, 6.33], [0.01, 5.97, 9.11], [4.76, 5.13, 3.17], [1.54, 4.43, 3.81], [3.17, 0.42, 0.2], [3.88, 7.47, 9.06], [5.67, 8.09, 5.55], [3.12, 0.83, 3.75], [1.4, 2.02, 8.96], [5.31, 8.59, 1.95], [3.63, 5.06, 6.33], [2.16, 8.11, 4.78], [3.46, 0.14, 7.04], [10.19, 1.81, 2.66], [6.77, 6.44, 8.42], [6.39, 10.22, 9.31]]}}, "density": {"method": "The volume that VASP's r²SCAN gave after the learned potential's quench.", "known_error": "Against 31 measured amorphous metals it was 3% high on average, and its root-mean-square error in a change was 9%.", "g_per_cm3": 8.0}}